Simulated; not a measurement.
{"formula": "TaFeCoGa", "space_group": "F-43m", "property": "magnetic ground state among collinear orders", "method": {"name": "r²SCAN", "program": "dft", "known_error": "On metals of V to Ni other than oxides and halides in our tests, it told rightly whether a magnet has a net moment or is an antiferromagnet in 82 of 96, made strong magnets' net moments 14% too large on average, and gave moments to 13 of 22 that have no magnetic order. Its competing phases and elements may have used any of our builds. Put on one zero, their energies agreed within 0.13 meV per atom in nine of ten, but about one magnetic run in fifty ended in another state."}, "notes": ["The moments are spins alone, and a site's is that within a sphere whose radius is about 0.4 of its atom's shortest bond.", "The values with spin–orbit coupling rest on a further run, with no atom moved and the spins started along c. All the others leave it out.", "r²SCAN puts the magnetic metals Cr, Fe and Co too low in energy beside many of their compounds, so one that has been made can seem unstable, most of all where that element is among its competing phases.", "Plain r²SCAN's moments in the antiferromagnetic metals that we tested were about right where the measured ones are large, but 1 to 2 μB too high where those are about 2 μB or less. Plain r²SCAN also gives moments, small or large, to many metals that have no magnetic order."], "caution": "Some of these results are doubtful; see the notes after them.", "values": {"magnetic_order": "antiferromagnetic", "kind_of_order_is_decided_in_this_method": true, "net_moment_μB_per_formula_unit": 0.0, "site_moments_μB": {"Fe": [1.56, -1.56], "Co": [1.25, -1.25]}, "with_spin_orbit": {"sizes_of_spin_moments_μB": {"Fe": 1.56, "Co": 1.25}}, "without_it_on_the_same_k_points": {"sizes_of_spin_moments_μB": {"Fe": 1.56, "Co": 1.25}}, "list_of_orders": [{"order": "the ground state's order (spins opposed in 1/3 of the Co–Fe pairs at 2.94 Å)", "energy_meV_per_magnetic_atom": -78}, {"order": "spins opposed in 5/12 of the Co–Fe pairs at 2.94 Å", "energy_meV_per_magnetic_atom": -48}, {"order": "spins opposed in half of the Co–Fe pairs at 2.94 Å", "energy_meV_per_magnetic_atom": -20}, {"order": "parallel spins (0.8 μB on Fe and 0.7 μB on Co)", "energy_meV_per_magnetic_atom": 0}]}, "structure": {"cell": {"a": 5.929}, "sites": [["Ta", "4a", 0, 0, 0], ["Fe", "4c", 0.25, 0.25, 0.25], ["Co", "4d", 0.75, 0.75, 0.75], ["Ga", "4b", 0.5, 0.5, 0.5]], "relaxed_in": "r²SCAN", "starting_structure": "a calculated one from the Open Quantum Materials Database"}, "ground_state": {"method": "r²SCAN", "program": "dft", "energy_above_hull_meV_per_atom": 30}, "notes_on_the_results": {"notes": ["By their coarse meshes of k-points, the list's energies can be several meV off.", "Spins are opposed in 1/3 of the Co–Fe pairs at 2.96 Å and in 2/3 of the Co–Co pairs at 4.19 Å. The spins form alternating (100) layers, 3.0 Å apart.", "This is the lowest state found from 15 collinear starts. The list's distances and energies, per Fe or Co atom, are from rougher runs with fewer k-points, on the structure relaxed from parallel spins. With the two compared states relaxed and with the full k-points, this state lies 102 meV per Fe or Co atom below parallel spins. The list leaves out further states, from +29 up.", "In its magnetic order, a distortion strains the crystal by up to 2.6%, which is averaged out in the structure that is given."]}}